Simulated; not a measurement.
{"formula": "ZnTiSiO5", "space_group": "Cc", "property": "spontaneous polarisation and its reversal", "method": {"name": "r²SCAN, by the Berry phase along a path from a relaxed non-polar structure, at 0 K", "program": "The DFT code, with our own scripts for that structure, the path, the branch and the barrier", "known_error": "In our tests on 22 ferroelectric phases, the polarisation at 0 K was typically 28% from the one measured at finite temperature and usually too high, by half or more in all five with barriers under 5 meV per atom. At worst it was 6.6 times the measured one in SrBi₂Ta₂O₉ and 3.5 times in Sn₂P₂S₆, or 1.9 and 2.3 times other published values, which we took up only after seeing those misses. No measurement tests the barrier or the field."}, "notes": ["The polarisation by this route is the change from the reference, a non-polar structure halfway to the reversed crystal, on the one branch that the Berry phase follows over 6 points of a path from there to the crystal, which are interpolated and not relaxed. It is the charge that this route carries, and one that moves other atoms, or turns whole molecules, can give another size or the opposite sign.", "The components add as vectors along the cell's oblique axes, and so aren't projections.", "The reference was relaxed with its symmetry held, and is given with its own axes, origin and order of sites.", "Of three far references that were found, DFT was given only the one that a learned potential, PET-OMat, chose after relaxing each itself. No value here is the potential's.", "References were sought only in the crystal's primitive cell. An antipolar order that needs a larger cell wasn't tried, and could lie far lower, even below the crystal.", "The remaining notes are on the crystal's structure and ground state.", "In a wide-gap oxide of Ti, V, Nb, Ta, Mo or W, the gap in r²SCAN is typically 0 to 15% below the measured edge of absorption, by our tests."], "caution": "Some of these results are doubtful; see the notes after them.", "values": {"spontaneous_polarisation_μC_per_cm2": null, "switching_barrier_upper_bound_meV_per_atom": 21.9, "polar_well_depth_upper_bound_meV_per_atom": 10.0, "ideal_switching_field_upper_bound_MV_per_cm": null, "polarisation_by_this_route_μC_per_cm2": 5.4, "its_components_along_the_axes_μC_per_cm2": {"a": 6.0, "c": 3.0}, "quanta_between_branches_μC_per_cm2": {"a": 60.6, "c": 62.1}, "shifts_along_the_polarisation_Å": {"Zn": 0.73, "Ti": -0.15, "Si": -0.02, "O1": -0.25, "O2": -0.03, "O3": 0.24, "O4": -0.01, "O5": 0.05}, "reference_band_gap_eV": 3.01, "reference_energy_above_the_crystal_meV_per_atom": 13.4, "reference_structure": {"space_group": "C2/c", "cell": {"a": 7.581, "b": 7.592, "c": 7.278, "beta": 120.62}, "sites": [["Zn", "4c", 0.25, 0.25, 0], ["Ti", "4a", 0, 0, 0], ["Si", "4e", 0, 0.3742, 0.25], ["O", "4e", 0, 0.9071, 0.25], ["O", "8f", 0.0288, 0.247, 0.087], ["O", "8f", 0.2005, 0.4997, 0.8686]]}}, "structure": {"cell": {"a": 7.099, "b": 8.088, "c": 7.268, "beta": 115.95}, "sites": [["Zn", "4a", 0, 0.2072, 0], ["Ti", "4a", 0.1207, 0.4926, 0.3513], ["Si", "4a", 0.1398, 0.154, 0.6275], ["O", "4a", 0.0749, 0.2723, 0.773], ["O", "4a", 0.1373, 0.4114, 0.1265], ["O", "4a", 0.2091, 0.2741, 0.4873], ["O", "4a", 0.3397, 0.0425, 0.7721], ["O", "4a", 0.4517, 0.4715, 0.9916]], "relaxed_in": "r²SCAN", "starting_structure": "a calculated one from the Alexandria database"}, "ground_state": {"method": "r²SCAN", "program": "dft", "energy_above_hull_meV_per_atom": 52, "magnetic_order": "none"}, "notes_on_the_results": {"notes": ["The polarisation is given as this route's and not as the crystal's, since another route gives a different one, and might be the easier if the paths were relaxed.", "The shifts of the crystal's sites run from the reference to the crystal, and are measured from the mean of the O atoms. The largest shift in any direction is 0.94 Å, of Zn.", "The path has a hump, 52% of the way from the crystal to the reference. It may be far smaller or absent on a better path, and another route could be easier. Without the hump, the barrier would be the reference's own height.", "No switching field is given, since the polarisation, as interpolated over 4 even steps, grows only slowly along part of the path, or falls there.", "The path has a gap at every point that was calculated.", "Another reference, in space group C2/c, lies 10.0 meV per atom above the crystal, so the polar well is at most that deep. Its unrelaxed path's barrier is 30.3 meV per atom. By that route the polarisation would be 60.4 μC/cm² along [−0.95 0 −1], since other atoms end in other places, and so more or less charge is carried across the crystal.", "The search went on to far references, which take a large shear, or a shift of over 1.2 Å for some atom or 0.56 Å as a root mean square. Their paths' values are printed only for comparison, since a real crystal may well not switch by so long a route.", "A far one, in space group C2/c, lies 345 meV per atom above the crystal. Its unrelaxed path's barrier is 602 meV per atom, and it carries 69.9 μC/cm²."]}, "run_times": {"this_property": ["r²SCAN relaxation, 4 runs (16 atoms): from 7 s (60 k-points, 2 steps) to 11 s (63 k-points, 12 steps) on 16 vCPUs (AMD EPYC), summing to 39 s.", "r²SCAN relaxation (16 atoms, 45 k-points, 2 steps): 11 s on 4 vCPUs (AMD EPYC).", "r²SCAN single point (16 atoms, 200 k-points): 18 s on 4 vCPUs (AMD EPYC).", "r²SCAN single point, 2 runs (16 atoms): 8 s (243 k-points) and 8 s (245 k-points) on 16 vCPUs (AMD EPYC).", "r²SCAN single point with band energies, 3 runs (16 atoms): from 8 s (45 k-points, bands at 90 k-points) to 9 s (54 k-points, bands at 91 k-points) on 16 vCPUs (AMD EPYC), summing to 25 s.", "r²SCAN single point with band energies, 3 runs (16 atoms): from 15 s (60 k-points, bands at 12 k-points) to 20 s (54 k-points, bands at 38 k-points) on 4 vCPUs (AMD EPYC), summing to 52 s.", "r²SCAN single point with Berry-phase polarisation, 18 runs (16 atoms): from 16 s (100 k-points) to 35 s (6×6×6 k-mesh) on 4 vCPUs (AMD EPYC), summing to 7.2 min.", "r²SCAN single point with Berry-phase polarisation, 4 runs (16 atoms, 6×6×6 k-mesh): 8 to 14 s each on 16 vCPUs (AMD EPYC), summing to 44 s.", "The learned potential PET-OMat, screening of polarisation-switching paths (16 atoms, 3 paths): 15 s on 4 vCPUs (Intel Xeon).", "Together these used 68 vCPU-minutes."]}}